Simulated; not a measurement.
{"formula": "Rb(O2)F2", "space_group": "P-1", "property": "band gap", "method": {"name": "HSE06, without phonons or spin–orbit coupling", "program": "dft", "known_error": "We have no test on such magnets, and in our tests on 44 magnetic insulators of 3d metals HSE06 missed the measured gap by 0.7 eV on average."}, "notes": ["Whether the gap is direct is judged in the zone of the magnetic cell, which is twice as large as the crystal's primitive cell and folds its bands.", "The remaining notes are on the crystal's structure and ground state.", "r²SCAN+rVV10 can choose the wrong magnetic order, or give one to a crystal that really has none."], "caution": "The crystal's structure or ground state is in some doubt; see the notes after the results.", "structure": {"cell": {"a": 3.919, "b": 4.027, "c": 6.145, "alpha": 79.29, "beta": 76.53, "gamma": 65.81}, "sites": [["Rb", "1a", 0, 0, 0], ["O", "2i", 0.4968, 0.6437, 0.5049], ["F", "2i", 0.2694, 0.3163, 0.2393]], "relaxed_in": "r²SCAN+rVV10", "starting_structure": "a calculated one from the Alexandria database"}, "values": {"band_gap_eV": 2.32, "gap_type": "indirect", "least_direct_gap_eV": 2.36, "sizes_of_the_largest_moments_within_atomic_spheres_μB": {"O": 0.32}}, "ground_state": {"method": "r²SCAN+rVV10", "program": "dft", "energy_above_hull_meV_per_atom": 65, "band_gap_eV": 1.58, "magnetic_order": "antiferromagnetic", "kind_of_order_is_decided_in_this_method": false}, "notes_on_the_results": {"notes": ["The remaining notes are on the crystal's structure and ground state.", "The crystal's relaxation began in space group C2/m with 5 atoms in the primitive cell, and didn't keep that symmetry.", "Started from a learned potential's guess instead, DFT relaxes the crystal into another form, with space group C2/m and 14.60 Å³ per atom, which is 14 meV per atom lower, and which the energy above the hull doesn't count.", "The magnetic order is undecided, since the lowest states are too close to rank with confidence.", "The pattern of the opposed spins is in doubt, since the order that was lowest in rougher runs seems to lack a change of structure by which the ground state gained. The gap depends on the order: in r²SCAN+rVV10 and on the same k-points, another state, with a net moment of 1.0 μB per formula unit, has a gap that is 0.14 eV narrower."]}, "run_times": {"this_property": ["HSE06 single point with band energies (10 atoms, 45 k-points, bands at 10 k-points, spin-polarised): 15 s on 16 vCPUs (AMD EPYC)."]}}